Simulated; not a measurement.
{"formula": "Sn3O4", "space_group": "P2_1/c", "property": "Bader charges", "method": {"name": "r²SCAN+rVV10, with Bader's analysis of the density", "program": "our DFT code", "known_error": "In our tests on over 100 crystals, our DFT code's and VASP's mean charges of an element differed by 0.01 e in the median, and by about 0.3 e at most, in perchlorates, where our DFT code's match a calculation with all the electrons."}, "notes": ["Sites are numbered by element in the order of the structure's list, and are given only where an element's atoms differ by 0.05 e or more.", "A Bader charge is not an oxidation state: in a salt it's usually smaller, and in an alloy it also counts how the atoms share the space.", "Our own script averages the atoms' charges, and gives any maximum of the density on a bond between two like atoms of a non-metal or metalloid to those atoms.", "The values leave out spin–orbit coupling.", "The remaining notes are on the crystal's structure and ground state.", "The gap in r²SCAN+rVV10 is typically 20 to 30% too narrow, by our tests."], "values": {"mean_charges_e": {"Sn": 1.76, "O": -1.32}, "charges_of_unlike_sites_e": {"Sn1": 2.6, "Sn2": 1.34}, "mean_basin_volumes_Å3": {"Sn": 19.1, "O": 13.9}}, "structure": {"cell": {"a": 8.142, "b": 4.843, "c": 5.751, "beta": 94.85}, "sites": [["Sn", "2a", 0, 0, 0], ["Sn", "4e", 0.3263, 0.0018, 0.7091], ["O", "4e", 0.0966, 0.1976, 0.7246], ["O", "4e", 0.2313, 0.6803, 0.5027]], "relaxed_in": "r²SCAN+rVV10", "starting_structure": "a calculated one from the Materials Cloud three-dimensional crystals database, as copied in the data set Massive Atomic Diversity"}, "ground_state": {"method": "r²SCAN+rVV10", "program": "our DFT code", "energy_above_hull_meV_per_atom": 25, "magnetic_order": "none"}, "run_times": {"this_property": ["Our DFT code, r²SCAN+rVV10 single point with Bader charges (14 atoms, 160 k-points): 73 s on 16 vCPUs (Intel Xeon)."]}}